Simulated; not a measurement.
{"formula": "SrRhSi", "space_group": "P4/nmm", "property": "one free layer's structure and bands, and the energy to peel it off the crystal", "method": {"name": "r²SCAN+rVV10", "program": "dft", "known_error": "In our tests its exfoliation energies lay within the wide scatter of measurements for three crystals and 35% under the one measurement for a fourth, and of gapless layers only graphene has been compared, whose work function it put 0.3 eV too low."}, "notes": ["Those differ slightly, which adds to the error of any difference between the runs, and can by itself fail a check.", "The layer's values leave out spin–orbit coupling.", "The layer was relaxed with about 14 Å of vacuum between its images, keeping its symmetry, and wasn't tested for distortions or unstable vibrations. Its cell is converged to about 0.3% by its stress, with any steps made between relaxations in fixed cells.", "The space group and the ground state are the bulk crystal's, as are the sizes of the errors in the later notes, though their warnings about the method hold for the layer too."], "caution": "Some of these results are doubtful; see the notes after them.", "values": {"exfoliation_energy_meV_per_Å2": 55.1, "exfoliation_energy_meV_per_atom": 152, "layer_band_gap_eV": 0.0, "layer_states_at_fermi_level_per_eV_per_atom": 0.79, "layer_work_function_eV": 2.74, "layer_magnetic_order": "none", "layer_thickness_between_outermost_nuclei_Å": 5.28, "layer_strain_when_freed_percent": 0.0, "layer_spacing_in_the_crystal_Å": 8.81, "shortest_contact_between_layers_Å": 4.45}, "structure": {"free_layer": {"layer_group_in_its_standard_setting": "p4/nmm", "cell": {"a": 4.066, "b": 4.066, "gamma": 90.0}, "columns": ["element", "x", "y", "height_Å"], "atoms": [["Sr", 0.5, 0.5, -2.642], ["Sr", 0.0, 0.0, 2.642], ["Rh", 0.0, 0.5, 0.0], ["Rh", 0.5, 0.0, 0.0], ["Si", 0.0, 0.0, -1.235], ["Si", 0.5, 0.5, 1.235]], "relaxed_in": "r²SCAN+rVV10"}, "bulk_crystal": {"origin_choice": 2, "cell": {"a": 4.066, "c": 8.811}, "sites": [["Sr", "2c", 0.25, 0.25, 0.307], ["Rh", "2a", 0.75, 0.25, 0], ["Si", "2c", 0.25, 0.25, 0.8616]], "relaxed_in": "r²SCAN+rVV10", "starting_structure": "a calculated one from the Open Quantum Materials Database"}}, "ground_state": {"method": "r²SCAN+rVV10", "program": "dft", "energy_above_hull_meV_per_atom": 0, "magnetic_order": "none"}, "notes_on_the_results": {"notes": ["The shortest contact between the crystal's layers is Sr–Sr, which may be partly a chemical bond, unlike those in the van der Waals crystals of our tests."]}, "run_times": {"this_property": ["r²SCAN+rVV10 single point, 2 runs (6 atoms, 1,568 k-points): 8 to 16 s each on 16 vCPUs (AMD EPYC).", "r²SCAN+rVV10 single point (6 atoms, 196 k-points, cell with vacuum): 14 s on 4 vCPUs (AMD EPYC).", "r²SCAN+rVV10 single point, 3 runs (6 atoms, 196 k-points, cell with vacuum): from 19 s to 58 s (spin-polarised) on 4 vCPUs (AMD EPYC), summing to 2.2 min.", "r²SCAN+rVV10 relaxation in a fixed cell, 2 runs (6 atoms, 196 k-points, cell with vacuum): 9 s (5 steps) and 10 s (4 steps) on 16 vCPUs (AMD EPYC).", "r²SCAN+rVV10 single point with band energies (6 atoms, 196 k-points, bands at 96 k-points, cell with vacuum): 11 s on 16 vCPUs (AMD EPYC).", "Together these used 24 vCPU-minutes."]}}